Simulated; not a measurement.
{"formula": "BaCaPd2Al4", "space_group": "Amm2", "property": "Bader charges", "method": {"name": "r²SCAN, with Bader's analysis of the density", "program": "our DFT code", "known_error": "In our tests on over 100 crystals, our DFT code's and VASP's mean charges of an element differed by 0.01 e in the median, and by about 0.3 e at most, in perchlorates, where our DFT code's match a calculation with all the electrons."}, "notes": ["Sites are numbered by element in the order of the structure's list, and are given only where an element's atoms differ by 0.05 e or more.", "A Bader charge is not an oxidation state: in a salt it's usually smaller, and in an alloy it also counts how the atoms share the space.", "Our own script averages the atoms' charges, and gives any maximum of the density on a bond between two like atoms of a non-metal or metalloid to those atoms.", "Electrons between the atoms, as in an electride, count as an atom's unless the density has a maximum there."], "structure": {"cell": {"a": 7.468, "b": 4.253, "c": 11.42}, "sites": [["Ba", "2a", 0, 0, 0], ["Ca", "2b", 0.5, 0, 0.0891], ["Pd", "2a", 0, 0, 0.2682], ["Pd", "2b", 0.5, 0, 0.8225], ["Al", "4c", 0.1958, 0, 0.7247], ["Al", "4c", 0.3177, 0, 0.359]], "relaxed_in": "r²SCAN", "starting_structure": "a calculated one from the Open Quantum Materials Database"}, "values": {"mean_charges_e": {"Ba": 1.14, "Ca": 1.4, "Pd": -2.97, "Al": 0.85}, "charges_of_unlike_sites_e": {"Pd1": -2.63, "Pd2": -3.3, "Al1": 0.76, "Al2": 0.94}, "mean_basin_volumes_Å3": {"Ba": 27.3, "Ca": 16.2, "Pd": 33.8, "Al": 17.5}}, "ground_state": {"method": "r²SCAN", "program": "our DFT code", "energy_above_hull_meV_per_atom": 42, "magnetic_order": "none"}, "run_times": {"this_property": ["Our DFT code, r²SCAN single point with Bader charges (8 atoms, 540 k-points): 44 s on 4 vCPUs (Intel Xeon)."]}}